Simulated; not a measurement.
{"formula": "CuCrTiSe4", "space_group": "Imma", "property": "magnetic ground state among collinear orders", "method": {"name": "r²SCAN", "program": "dft", "known_error": "On metals of V to Ni other than oxides and halides in our tests, it told rightly whether a magnet has a net moment or is an antiferromagnet in 82 of 96, made strong magnets' net moments 14% too large on average, and gave moments to 13 of 22 that have no magnetic order. Its competing phases and elements may have used one too. Put on one zero, their energies agreed within 0.13 meV per atom in nine of ten, but about one magnetic run in fifty ended in another state."}, "notes": ["The moments are spins alone, and a site's is that within a sphere whose radius is about 0.4 of its atom's shortest bond.", "A label such as Se2 counts that element's sites, in the structure's order.", "r²SCAN can give a metal moments that are too large, or that the real one lacks, and can choose the wrong order."], "caution": "Some of these results are doubtful; see the notes after them.", "values": {"magnetic_order": "antiferromagnetic", "kind_of_order_is_decided_in_this_method": true, "net_moment_μB_per_formula_unit": 0.0, "site_moments_μB": {"Cr": [2.9, -2.9], "Se2": [0.06, -0.06]}, "list_of_orders": [{"order": "the ground state's order (spins opposed in none of the Cr–Cr pairs at 3.75 Å, all at 6.38 Å and none at 7.32 Å)", "energy_meV_per_magnetic_atom": -8.2}, {"order": "spins opposed in none of the Cr–Cr pairs at 3.75 Å, half at 6.38 Å and all at 7.32 Å", "energy_meV_per_magnetic_atom": -3.9}, {"order": "parallel spins", "energy_meV_per_magnetic_atom": 0}, {"order": "spins opposed in half of the Cr–Cr pairs at 3.75 Å, half at 6.38 Å and all at 7.32 Å", "energy_meV_per_magnetic_atom": 6.0}, {"order": "spins opposed in all of the Cr–Cr pairs at 3.75 Å, none at 6.38 Å and none at 7.32 Å", "energy_meV_per_magnetic_atom": 16.8}]}, "structure": {"cell": {"a": 7.321, "b": 7.491, "c": 10.461}, "sites": [["Cu", "4e", 0, 0.25, 0.6251], ["Cr", "4a", 0, 0, 0], ["Ti", "4c", 0.25, 0.25, 0.25], ["Se", "8h", 0, 0.0096, 0.2441], ["Se", "8i", 0.2354, 0.25, 0.0057]], "relaxed_in": "r²SCAN", "starting_structure": "a calculated one from the Materials Project"}, "ground_state": {"method": "r²SCAN", "program": "dft", "energy_above_hull_meV_per_atom": 0}, "notes_on_the_results": {"notes": ["By their coarse meshes of k-points, the list's energies can be several meV off.", "Spins are parallel out to 3.75 Å, and opposed in all of the Cr–Cr pairs at 6.38 Å and in none at 7.32 Å. The spins form alternating (001) layers, 5.2 Å apart.", "This is the lowest state found from ten collinear starts. The list's distances and energies, per Cr, are from rougher runs with fewer k-points, on the structure relaxed from parallel spins. With the full k-points, and relaxed only where that promised a gain, this state lies 8.1 meV per Cr below parallel spins. Relaxing this order promised next to no gain, so its structure is the one to which the parallel start relaxed. The list leaves out further states, from +6.9 up.", "The ground state's bands, in r²SCAN, touch or overlap only slightly, and that functional can close a real gap."]}}